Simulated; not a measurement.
{"formula": "La5Au2Sn", "space_group": "I4/mcm", "property": "Mössbauer parameters", "of": {"nucleus": "197Au"}, "method": {"name": "r²SCAN", "program": "dft", "known_error": "Those of linear gold(I) were 11 to 38% too small, and those of square-planar gold(III) up to 1.9 mm/s off, most of all where the measured one is near zero. These runs use the DFT code's usual PAW data, as the ground state did."}, "notes": ["The hyperfine field rests on the calculated magnetic order, leaves out its orbital and dipolar parts, which can be as large, and isn't given as a value. It has hardly been tested at this nucleus, and may be several times off.", "Spin–orbit coupling is left out, which can move the gradients at and beside Au and Sn. In our tests it moved some heavy elements' by next to nothing, and Bi's in Bi₂Se₃ by over half.", "The gradients are those of the magnetic state, whose order, uneven filling of the orbitals or slight distortion can give a site a gradient or an asymmetry that the structure's symmetry forbids.", "The line was fitted to shifts from −1.47 to +2.45 mm/s, so one outside that range may be further off."], "caution": "The crystal's structure or ground state is in some doubt; see the notes after the results.", "values": {"sites": {"Au": {"isomer_shift_mm_per_s": null, "quadrupole_splitting_mm_per_s": 0.96, "Vzz_1e21_V_per_m2": 8.52, "asymmetry": 0.64, "Vzz_axis": "along c", "contact_hyperfine_field_T": null}}}, "structure": {"cell": {"a": 8.451, "c": 13.936}, "sites": [["La", "4c", 0, 0, 0], ["La", "16l", 0.1587, 0.6587, 0.1444], ["Au", "8h", 0.3655, 0.8655, 0], ["Sn", "4a", 0, 0, 0.25]], "relaxed_in": "r²SCAN", "starting_structure": "a calculated one from the Alexandria database"}, "ground_state": {"method": "r²SCAN", "program": "dft", "energy_above_hull_meV_per_atom": 14, "magnetic_order": "ferromagnetic"}, "notes_on_the_results": {"notes": ["The parameters are for atoms at rest. Velocities are for the γ ray of 77.3 keV. The splitting has the sign of eQVzz, for the ground level's tabulated quadrupole moment Q of +547 mb (Stone, IAEA, INDC(NDS)-0833, 2021).", "At Au the isomer shift comes out as +6.97 mm/s.", "At Au the calculation gives a contact hyperfine field of +20.2 T, counted as positive along the crystal's net spin moment.", "By Löwdin's projections in the DFT code, Au's d orbitals hold 9.53 electrons, and dxy + dx²−y² − (dxz + dyz)/2 − dz² is −0.02, with z along the axis of Vzz. These counts move charge from anions to cations, so they compare only between sites with like neighbours, and to about 0.03 electron. A positive imbalance makes Vzz more positive, but uneven p orbitals, which aren't counted, often outweigh it.", "The isomer shift is against a source in Pt, from the density at the nucleus by a straight line that is fitted to the measured shifts of 12 sites. It misses those by nearly a fifth of their range, so the shift isn't given as a value.", "The remaining notes are on the crystal's structure and ground state.", "DFT often gives a metal weak moments that the real one lacks, so this one's may not be real."]}, "run_times": {"this_property": ["r²SCAN single point with electric field gradients (16 atoms, 432 k-points, spin-polarised): 5.7 min on 16 vCPUs (Intel Xeon).", "r²SCAN single point with electric field gradients on a coarser k-mesh as a check (16 atoms, 200 k-points, spin-polarised): 3.2 min on 4 vCPUs (Intel Xeon).", "r²SCAN single point (16 atoms, 200 k-points, spin-polarised): 62 s on 16 vCPUs (AMD EPYC).", "Together these used 2.0 vCPU-hours."]}}